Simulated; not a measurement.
{"formula": "WOF4", "space_group": "I4", "property": "point defect", "of": {"defect": "F on O's site"}, "method": {"name": "HSE06 supercell at one k-point, with the atoms held where r²SCAN+rVV10 left them after a search in PBEsol, and corrected for its size", "program": "VASP 6.6.1, with our DFT code for the band gap and the permittivities, and pydefect 0.10.1 for the correction"}, "notes": ["Charges from +1 to −1 were calculated, in a supercell of 60 atoms whose images lie 9.8 Å apart. There, at one mean-value k-point, away from Γ, VASP relaxed seven defect structures with PBEsol, and then, with r²SCAN+rVV10, the best at each charge that the defect held. A relaxation stops, often at its first step in the second functional, once it is predicted to gain under 4 meV more in the first or 8 meV in the second, and that gain is counted. One that runs out of steps may have up to 50 meV left. The size correction (after Kumagai and Oba) uses a static permittivity of 4.0 to 5.6 by axis.", "Only the nearest neighbours are listed, so longer bonds may be left out.", "In such a compound of W, HSE06's gap may be too wide as well as too narrow, and the levels' depths err with it.", "The remaining notes are on the crystal's structure and ground state.", "In a wide-gap oxide of Ti, V, Nb, Ta, Mo or W, the gap in r²SCAN+rVV10 is typically 0 to 15% below the measured edge of absorption, by our tests.", "With spin–orbit coupling a gap in r²SCAN+rVV10 is usually too narrow, so it needn't be nearer the real one than the gap without."], "caution": "Some of these results are doubtful; see the notes after them.", "structure": {"cell": {"a": 6.317, "c": 3.955}, "sites": [["W", "2a", 0, 0, 0], ["O", "2a", 0, 0, 0.4346], ["F", "8c", 0.0857, 0.2746, 0.9186]], "relaxed_in": "r²SCAN+rVV10", "starting_structure": "a calculated one from the Materials Project"}, "values": {"host_band_gap_eV": 6.28, "stable_charges": [1, 0], "further_charges_may_be_stable": true, "transition_levels": [{"charges": "+1/0", "above_valence_band_eV": 4.09, "below_conduction_band_eV": 2.19}]}, "ground_state": {"method": "r²SCAN+rVV10", "program": "our DFT code", "energy_above_hull_meV_per_atom": 0, "magnetic_order": "none"}, "notes_on_the_results": {"notes": ["VASP then ran HSE06 on two of the defect's structures and on the perfect cell, with the atoms held. Those are the states that were stable in r²SCAN or might become so, and the hybrid hasn't tested any other charge. The valence-band top is the perfect cell's highest level, moved by r²SCAN's step from its k-point to the true top, and the gap of 6.3 eV is HSE06's by our DFT code. These values leave out spin–orbit coupling, which narrows the ground state's gap by 0.13 eV.", "As the Fermi level rises through the gap, the defect's charge goes from +1 to 0. (+1/0) lies 4.09 eV above the valence-band top and 2.19 eV below the conduction-band bottom. No negative state was found to be stable in the gap (but no starting structure put a second electron into the first one's distortion).", "Counting from the valence-band top, the study from r²SCAN+rVV10's energies, in the same gap, has (+1/0) at 3.46 eV. That study's energy at a charge of 0 isn't plain r²SCAN's, whose self-interaction tends to spread a carrier. The trapped electron's energy is taken from its orbital, as calculated in the same structure without that carrier.", "At a charge of +1, it has 1 W at 1.88 Å, where O had 1 W at 1.72 Å. At a charge of 0, with one unpaired electron and 66% of the atoms' spin on one W, it has 2 W at 1.94 to 2.27 Å, where O had 2 W at 1.72 to 2.24 Å.", "At a charge of 0, HSE06 leaves a force of 0.9 eV/Å, net of any in the perfect cell, on an atom, so that state might gain up to some tenths of an eV by relaxing. With self-interaction taken out, the study in r²SCAN traps an electron 2.82 eV from the conduction-band bottom, at a charge of 0. Methods can differ by half an eV or more on such a carrier, even on one structure.", "At a charge of −1 the extra electrons spread widely from each of the search's usual starting structures that settled in PBEsol, whose conduction band lies too low. So two distorted starting structures were relaxed again at a k-point where that band lies 0.06 eV higher. None gave a settled structure with those electrons localised in the gap. A DX centre isn't ruled out."], "on_the_method": {"known_error": "This sort of defect wasn't checked systematically, but donors' levels deeper than 0.1 eV were 0.3 eV from measured ones on average, and anion vacancies' 0.5 eV."}}, "run_times": {"this_property": ["Our DFT code, r²SCAN single point, 2 runs (6 atoms): 5 s (108 k-points) and 9 s (500 k-points) on 4 vCPUs (AMD EPYC).", "Our DFT code, r²SCAN single point with band energies, 3 runs (6 atoms, 108 k-points): from 6 s (bands at 59 k-points) to 10 s (bands at 113 k-points) on 4 vCPUs (AMD EPYC), summing to 22 s.", "Our DFT code, HSE06 single point with band energies (6 atoms, 81 k-points, bands at 5 k-points): 18 s on 16 vCPUs (AMD EPYC).", "Our DFT code, r²SCAN single point with band energies (6 atoms, 360 k-points, bands at 4 k-points): 7 s on 4 vCPUs (AMD EPYC).", "Our DFT code, r²SCAN DFPT Γ-point phonons, permittivity and Born charges with their ground state (6 atoms, 108 k-points, further k-points of its own for the field's response): 46 s on 4 vCPUs (Intel Xeon Platinum 8223CL).", "pydefect, finite-size charge corrections, 11 runs: 2 to 4 s each on 4 vCPUs, summing to 27 s.", "Its runs, timed or not, include those on the perfect crystal, and the semilocal search for the defect's structures."]}}